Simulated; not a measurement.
{"formula": "Ca5Ge2As6", "space_group": "Pbam", "property": "electric field gradients and quadrupole couplings", "method": {"name": "r²SCAN", "program": "dft", "known_error": "In our tests on 74 crystals, 83 quadrupole couplings of various elements lay typically 10% from the measured ones, and within 25% four times in five, though small ones can be far off."}, "notes": ["The gradients are for atoms at rest. Vzz is the tensor's principal value of largest size. A coupling is the size of eQVzz/h, for the isotope's tabulated quadrupole moment Q (Stone, IAEA, INDC(NDS)-0833, 2021). A site's number counts its element's sites in the structure's order."], "caution": "Some of these results are doubtful; see the notes after them.", "structure": {"cell": {"a": 11.806, "b": 13.302, "c": 4.029}, "sites": [["Ca", "2a", 0, 0, 0], ["Ca", "4g", 0.1235, 0.2405, 0], ["Ca", "4g", 0.1303, 0.5662, 0], ["Ge", "4h", 0.2144, 0.895, 0.5], ["As", "4g", 0.1313, 0.8049, 0], ["As", "4h", 0.0795, 0.3953, 0.5], ["As", "4h", 0.1709, 0.0756, 0.5]], "relaxed_in": "r²SCAN", "starting_structure": "a guess, made by putting other elements into another crystal's structure, and relaxing or resizing it with learned potentials"}, "values": {"sites": {"Ca1": {"Vzz_1e21_V_per_m2": -0.86, "asymmetry": 0.82, "isotope": "43Ca", "quadrupole_coupling_size_MHz": 0.846, "highest_NQR_line_MHz": 0.168}, "Ca2": {"Vzz_1e21_V_per_m2": 0.92, "asymmetry": 1.0, "isotope": "43Ca", "quadrupole_coupling_size_MHz": 0.908, "highest_NQR_line_MHz": 0.174}, "Ca3": {"Vzz_1e21_V_per_m2": 1.15, "asymmetry": 0.65, "isotope": "43Ca", "quadrupole_coupling_size_MHz": 1.14, "highest_NQR_line_MHz": 0.233}, "Ge": {"Vzz_1e21_V_per_m2": -2.81, "asymmetry": 0.82, "isotope": "73Ge", "quadrupole_coupling_size_MHz": 13.3, "highest_NQR_line_MHz": 2.1}, "As1": {"Vzz_1e21_V_per_m2": -26.1, "asymmetry": 0.65, "Vzz_axis": "at 89° to its shortest bond (to Ge)", "isotope": "75As", "quadrupole_coupling_size_MHz": 197, "highest_NQR_line_MHz": 105}, "As2": {"Vzz_1e21_V_per_m2": 24.7, "asymmetry": 0.11, "Vzz_axis": "towards a neighbouring Ge", "isotope": "75As", "quadrupole_coupling_size_MHz": 186, "highest_NQR_line_MHz": 93.2}, "As3": {"Vzz_1e21_V_per_m2": 23.5, "asymmetry": 0.12, "Vzz_axis": "towards a neighbouring Ge", "isotope": "75As", "quadrupole_coupling_size_MHz": 177, "highest_NQR_line_MHz": 88.5}}}, "ground_state": {"method": "r²SCAN", "program": "dft", "energy_above_hull_meV_per_atom": 26, "magnetic_order": "none"}, "notes_on_the_results": {"notes": ["By Löwdin's projections, As1's p orbital along the axis of Vzz holds 1.55 electrons, and the two across it 1.12 each on average; As2's p orbital along the axis of Vzz holds 1.06 electrons, and the two across it 1.48 each on average; As3's p orbital along the axis of Vzz holds 1.09 electrons, and the two across it 1.50 each on average. These counts move charge from anions to cations, so they compare only between sites with like neighbours, and to about 0.03 electron. In our tests such counts followed large changes of a gradient, but not always those of about 10%.", "Where the asymmetry is near 1, Vzz's sign and axis say little.", "The remaining notes are on the crystal's structure and ground state.", "In r²SCAN, a gap as narrow as this crystal's is often half the real one, or less."]}, "run_times": {"this_property": ["r²SCAN single point with electric field gradients (26 atoms, 84 k-points): 18 s on 16 vCPUs (AMD EPYC).", "r²SCAN single point (26 atoms, 84 k-points): 35 s on 16 vCPUs (AMD EPYC).", "Together these used 14 vCPU-minutes."]}}